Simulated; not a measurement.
{"formula": "BN", "space_group": "P6_3/mmc", "property": "point defect", "of": {"defect": "B vacancy"}, "method": {"name": "HSE06 supercell at one k-point, with the atoms held where r²SCAN+rVV10 left them after a search in PBEsol, and corrected for its size", "program": "VASP 6.6.1, with our DFT code for the band gap and the permittivities, and pydefect 0.10.1 for the correction"}, "notes": ["Charges from +3 to −3 were calculated, in a supercell of 96 atoms whose images lie 10.0 Å apart. There, at one mean-value k-point, away from Γ, VASP relaxed 31 defect structures with PBEsol, and then, with r²SCAN+rVV10, the best at each charge that the defect held. A relaxation stops, often at its first step in the second functional, once it is predicted to gain under 4 meV more in the first or 8 meV in the second, and that gain is counted. One that runs out of steps may have up to 50 meV left. The size correction (after Kumagai and Oba) uses a static permittivity of 3.0 to 6.3 by axis.", "VASP then ran HSE06 on six of the defect's structures and on the perfect cell, with the atoms held. Those are the states that were stable in r²SCAN or might become so, and the hybrid hasn't tested any other charge. The valence-band top is the perfect cell's highest level, moved by r²SCAN's step from its k-point to the true top, and the gap of 4.9 eV is HSE06's by our DFT code.", "Each charge's spin was chosen at a k-point that splits degenerate levels, and in PBEsol unless another came close there, so a higher one may be the true one. Only the nearest neighbours are listed, so longer bonds may be left out.", "The remaining notes are on the crystal's structure and ground state.", "A crystal with this formula and space group has been made, but this one began from another, predicted structure, and needn't have the same arrangement of atoms.", "The gap in r²SCAN+rVV10 is typically 20 to 30% too narrow, by our tests."], "caution": "Some of these results are doubtful; see the notes after them.", "structure": {"cell": {"a": 2.5, "c": 6.587}, "sites": [["B", "2b", 0, 0, 0.25], ["N", "2c", "1/3", "2/3", 0.25]], "relaxed_in": "r²SCAN+rVV10", "starting_structure": "a calculated one from the Alexandria database"}, "values": {"host_band_gap_eV": 4.87, "stable_charges": [2, 1, -1, -2], "further_charges_may_be_stable": true, "transition_levels": [{"charges": "+2/+1", "above_valence_band_eV": 0.09, "below_conduction_band_eV": 4.78}, {"charges": "+1/-1", "above_valence_band_eV": 1.65, "below_conduction_band_eV": 3.22}, {"charges": "-1/-2", "above_valence_band_eV": 4.44, "below_conduction_band_eV": 0.44}]}, "ground_state": {"method": "r²SCAN+rVV10", "program": "our DFT code", "energy_above_hull_meV_per_atom": 0, "magnetic_order": "none"}, "notes_on_the_results": {"notes": ["The perfect crystal gains by a distortion that a defect or a carrier set off in another calculation, so it is probably unstable at 0 K, and these numbers are for the undistorted form.", "As the Fermi level rises through the gap, the defect's charge goes from +2 to +1, then −1, then −2. (+2/+1) lies 0.09 eV above the valence-band top and 4.78 eV below the conduction-band bottom. (+1/−1) lies 1.65 eV above the valence-band top and 3.22 eV below the conduction-band bottom. It takes more than one electron at once, but there the charge 0 lies 0.04 eV higher, so near that a negative U isn't shown. (−1/−2) lies 4.44 eV above the valence-band top and 0.44 eV below the conduction-band bottom.", "Counting from the valence-band top, the study from r²SCAN+rVV10's energies, in the same gap, has (+2/+1) at 0.19 eV; (+1/0) at 1.38 eV; (0/−1) at 1.62 eV; (−1/−2) at 4.42 eV.", "At a charge of −2, with one unpaired electron and 58% of the atoms' spin on one N, its 3 nearest N (at first 1.44 Å away) move about 0.1 Å outwards. At a charge of −1, with two unpaired electrons and 86% of the atoms' spin on three N, its 3 nearest N (at first 1.44 Å away) move about 0.05 Å outwards. At a charge of +1, one N atom nearby moves 1.6 Å, into the empty site, and then has 2 N at 1.31 Å. At a charge of +2, with one unpaired electron and 75% of the atoms' spin on two B and one N, one N atom nearby moves 1.6 Å, into the empty site, and then has 2 N at 1.31 Å.", "At a charge of +1, HSE06 leaves a force of 1.2 eV/Å, net of any in the perfect cell, on an atom, so that state might gain up to some tenths of an eV by relaxing.", "At a charge of −1 or above, the vacancy's holes can bond the anions around it in many ways. So further starting structures brought those anions together, or moved one towards the empty site. The most promising new structures, if any, were also relaxed in r²SCAN+rVV10, and count where it finds them clearly lower. A still lower one isn't ruled out. That near the valence-band top, and at so high a charge, (+2/+1) may not lie in the gap at all, given the error of the correction for the cell's size.", "HSE06 often makes so wide a gap too narrow, by a few tenths of an eV or, in the widest, by over 2 eV, so levels may lie further from one edge or both than is given, and one just inside the true gap may be missed."], "on_the_method": {"known_error": "This sort of defect wasn't checked systematically, but donors' levels deeper than 0.1 eV were 0.3 eV from measured ones on average, and anion vacancies' 0.5 eV."}}, "run_times": {"this_property": ["Our DFT code, r²SCAN single point, 2 runs (4 atoms): 3 s (324 k-points) and 4 s (1,350 k-points) on 4 vCPUs (AMD EPYC).", "Our DFT code, r²SCAN single point with band energies, 4 runs (4 atoms, 324 k-points): from 3 s (bands at 15 k-points) to 5 s (bands at 158 k-points) on 4 vCPUs (AMD EPYC), summing to 15 s.", "Our DFT code, HSE06 single point with band energies (4 atoms, 192 k-points, bands at 5 k-points): 9 s on 16 vCPUs (AMD EPYC).", "Our DFT code, r²SCAN single point with band energies (4 atoms, 720 k-points, bands at 4 k-points): 4 s on 4 vCPUs (AMD EPYC).", "Our DFT code, r²SCAN DFPT Γ-point phonons, permittivity and Born charges with their ground state (4 atoms, 324 k-points, further k-points of its own for the field's response): 11 s on 4 vCPUs (AMD EPYC).", "pydefect, finite-size charge corrections, 38 runs: 2 to 4 s each on 4 vCPUs, summing to 1.7 min.", "Its runs, timed or not, include those on the perfect crystal, and the semilocal search for the defect's structures."]}}